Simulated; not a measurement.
{"formula": "VAgGa", "space_group": "P2_1/m", "property": "orbital make-up of the electronic states", "method": {"name": "r²SCAN, with Löwdin's projections of the states", "program": "our DFT code", "known_error": "In our tests on 61 crystals, our DFT code and VASP agreed within 0.05 eV on a centre and 1 point on a share nine times in ten, but another choice of orbitals often changes a share by 10 to 60% of itself, and typically moves a centre by 0.1 eV, or by 0.3 for an early metal's d and 0.7 for a metal's p."}, "notes": ["Our DFT code projects the states on free atoms' orbitals, made orthogonal by Löwdin's method, and our own script averages over energy, so counts and shares are approximate.", "A shell's centre is the mean energy of the middle 80% of its filled states, over all its element's atoms, and its marks are the means around their 10% and 90% points. Its count includes its share of the bonds, so a formally empty shell has one too.", "Energies are from the Fermi level, and states are counted down to −12 eV, or −17 for V 3d, Ga 4s and Ga 4p. A shell may have gaps between its marks, so its centre is a mean and needn't be a level. Weight in a distant band can pull a mark far out, and the centre too.", "Densities of states are of both spins, and are converged to about 5%, except beside narrow peaks and in dips. Those at the Fermi level are averaged over about 0.1 eV, so beside a steep edge they take in its tail.", "The rest of the states lies in shells that aren't named, such as most elements' outer s, or in no orbital, as between the atoms. Most metals' empty p shells aren't projected on, so their neighbours' counts and shares take in part of that weight.", "The remaining notes are on the crystal's structure and ground state.", "r²SCAN's large moments on V made several metals' volumes over 5% too large in our tests."], "caution": "The crystal's structure or ground state is in some doubt; see the notes after the results.", "structure": {"cell": {"a": 2.825, "b": 4.414, "c": 7.497, "beta": 96.91}, "sites": [["V", "2e", 0.1275, 0.25, 0.0937], ["Ag", "2e", 0.7305, 0.25, 0.4296], ["Ga", "2e", 0.3997, 0.25, 0.7831]], "relaxed_in": "r²SCAN", "starting_structure": "a calculated one from the Alexandria database"}, "values": {"filled_shells": {"V 3d": {"electrons_per_atom": 3.9, "centre_eV": -1.41, "lower_mark_eV": -3.9, "upper_mark_eV": -0.5}, "Ag 4d": {"electrons_per_atom": 9.8, "centre_eV": -5.24, "lower_mark_eV": -6.5, "upper_mark_eV": -3.8}, "Ga 4s": {"electrons_per_atom": 1.2, "centre_eV": -6.87, "lower_mark_eV": -9.1, "upper_mark_eV": -2.6}, "Ga 4p": {"electrons_per_atom": 2.6, "centre_eV": -3.2, "lower_mark_eV": -7.0, "upper_mark_eV": -0.7}}, "states_at_the_fermi_level_per_eV_per_atom": 0.31, "mean_states_per_eV_per_atom_in_ranges_from_the_fermi_level": {"−1.5 to 0 eV": 0.78, "−0.3 to 0 eV": 0.3, "0 to 0.3 eV": 0.35, "0 to 1.5 eV": 0.42}, "shares_at_the_fermi_level_percent": {"V 3d": 53, "Ga 4p": 25, "Ag 4d": 5, "Ga 4s": 4, "the rest": 13}, "states_at_the_fermi_level_per_eV_per_atom_of_its_element": {"V 3d": 0.5, "Ag 4d": 0.043, "Ga 4s": 0.04, "Ga 4p": 0.23}}, "ground_state": {"method": "r²SCAN", "program": "our DFT code", "energy_above_hull_meV_per_atom": 71, "magnetic_order": "antiferromagnetic"}, "notes_on_the_results": {"notes": ["Within 1.5 eV of the Fermi level the density of states, per eV and atom and averaged over about 0.1 eV, is highest (1.19) at −0.95 eV. It stays above half of that from −1.98 to −0.38 eV, which reaches beyond those 1.5 eV. Within 1.5 eV of the Fermi level it is lowest (0.23) at +0.60 eV.", "The remaining notes are on the crystal's structure and ground state.", "Only some starts reach its moments, and DFT often gives such a metal moments that the real one lacks, so this one's may not be real."]}, "run_times": {"this_property": ["Our DFT code, r²SCAN single point with density of states (12 atoms, 280 k-points, 1,620-point k-mesh for the density of states, spin-polarised): 3.1 min on 16 vCPUs (Intel Xeon)."]}}